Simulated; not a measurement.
{"formula": "La6AgAu3", "space_group": "P2_1/m", "property": "plasma frequency and Fermi velocity", "method": {"name": "r²SCAN", "program": "The DFT code and BoltzTraP2 26.3.1", "known_error": "In our tests on 28 metals, its plasma frequencies missed the measured ones by 13% in the median and were mostly too high, most of all in the magnets Fe and FeSn, at 1.7 and 2.6 times the measured."}, "notes": ["BoltzTraP2 interpolated the bands from 1938 irreducible k-points. The sums over the Fermi surface are at 300 K, without spin–orbit coupling. The plasma frequency is Drude's, unscreened. All electrons are taken to have one mean free path λ, which isn't calculated. Correlations that make electrons heavier are left out."], "structure": {"cell": {"a": 9.503, "b": 5.162, "c": 12.543, "beta": 105.79}, "sites": [["La", "2e", 0.0428, 0.25, 0.1075], ["La", "2e", 0.1443, 0.25, 0.7323], ["La", "2e", 0.3825, 0.25, 0.3661], ["La", "2e", 0.6298, 0.25, 0.8791], ["La", "2e", 0.6267, 0.25, 0.1419], ["La", "2e", 0.8086, 0.25, 0.4854], ["Ag", "2e", 0.4131, 0.25, 0.6354], ["Au", "2e", 0.0418, 0.25, 0.3573], ["Au", "2e", 0.2891, 0.25, 0.9818], ["Au", "2e", 0.8264, 0.25, 0.7351]], "relaxed_in": "r²SCAN", "starting_structure": "a calculated one from the Alexandria database"}, "values": {"plasma_frequency_eV": 1.78, "rms_fermi_velocity_1e5_m_per_s": 2.06, "resistivity_times_mean_free_path_1e-16_ohm_m2": 35.3, "lowest_plasma_frequency_eV": 1.73, "highest_plasma_frequency_eV": 1.82, "resistivity_times_mean_free_path_along_best_axis_1e-16_ohm_m2": 33.1, "resistivity_times_mean_free_path_along_worst_axis_1e-16_ohm_m2": 38.5}, "ground_state": {"method": "r²SCAN", "program": "dft", "energy_above_hull_meV_per_atom": 38, "magnetic_order": "none"}, "notes_on_the_results": {"notes": ["The plasma frequency is 1.82 eV along [101], 1.79 along b and 1.73 at 15° from [10−1], with a root mean square of 1.78. On their own k-mesh, these sums have 0.84 states per eV and atom at the Fermi level.", "The resistivity times λ is 33.1 × 10⁻¹⁶ Ω m² along b, 34.8 along [101] and 38.5 at 17° from [10−1], with a harmonic mean of 35.3."]}, "run_times": {"this_property": ["r²SCAN single point with band energies, 11 runs (20 atoms, 80 k-points): from 64 s (bands at 39 k-points) to 4.9 min (bands at 320 k-points) on 16 vCPUs, summing to 27 min.", "BoltzTraP2, band interpolation and Boltzmann transport, 5 runs (20 atoms, 14 bands): from 2 s (39 irreducible k-points) to 21 s (1,938 irreducible k-points) on 4 vCPUs (AMD EPYC), summing to 34 s.", "Together these used 7.3 vCPU-hours."]}}